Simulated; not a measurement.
{"formula": "Ag4V2O7", "space_group": "Pbca", "property": "relaxed structure and ground state", "method": {"name": "r²SCAN+rVV10", "program": "dft", "in_general": "The crystal is relaxed with density functional theory in a plane-wave PAW code, using r²SCAN+rVV10, with spin. That is r²SCAN, a meta-GGA functional, with the nonlocal rVV10 term for dispersion forces. DFT starts from a learned potential's guess (PET-MAD or PET-OMat) where that lies near the starting structure, and from the starting structure too where the guess goes far. A few collinear magnetic orders are tried wherever a moment survives, and the relaxation keeps the starting symmetry unless such an order lowers it. All this is at 0 K, for perfectly ordered crystals, without zero-point energy, spin–orbit coupling or a Hubbard U."}, "values": {"volume_Å3_per_atom": 13.15, "density_g_per_cm3": 6.27, "formation_energy_eV_per_atom": -1.489, "cohesive_energy_eV_per_atom": 4.76, "band_gap_eV": 1.54, "least_direct_gap_eV": 1.54, "magnetic_order": "none"}, "structure": {"cell": {"a": 10.867, "b": 13.582, "c": 18.533}, "sites": [["Ag", "8c", 0.0041, 0.1446, 0.0911], ["Ag", "8c", -0.0007, 0.6196, 0.9178], ["Ag", "8c", 0.0059, 0.1152, 0.4171], ["Ag", "8c", 0.0105, 0.137, 0.9136], ["Ag", "8c", 0.2194, 0.1005, 0.6756], ["Ag", "8c", 0.2467, 0.1168, 0.3278], ["Ag", "8c", 0.2453, 0.1329, 0.8349], ["Ag", "8c", 0.2487, 0.1588, 0.1609], ["V", "8c", 0.0148, 0.7452, 0.7451], ["V", "8c", 0.0159, 0.0134, 0.2399], ["V", "8c", 0.245, 0.0117, 0.9976], ["V", "8c", 0.2438, 0.7226, 0.5009], ["O", "8c", 0.0071, 0.0931, 0.7125], ["O", "8c", 0.0328, 0.6205, 0.2129], ["O", "8c", 0.0656, 0.5061, 0.3378], ["O", "8c", 0.0894, 0.738, 0.3258], ["O", "8c", 0.0997, 0.6971, 0.6763], ["O", "8c", 0.1297, 0.6944, -0.0019], ["O", "8c", 0.1324, 0.0971, 0.0057], ["O", "8c", 0.1422, 0.2425, 0.7597], ["O", "8c", 0.1588, 0.5092, 0.0702], ["O", "8c", 0.1664, 0.2223, 0.4254], ["O", "8c", 0.1656, 0.6045, 0.4999], ["O", "8c", 0.1702, 0.0276, 0.2232], ["O", "8c", 0.1758, 0.2239, 0.5801], ["O", "8c", 0.181, 0.5147, 0.9157]], "relaxed_in": "r²SCAN+rVV10", "starting_structure": "a measured one from the Crystallography Open Database", "before_relaxation": {"space_group": "Pbca", "cell": {"a": 10.89, "b": 13.925, "c": 18.82}, "sites": [["Ag", "8c", 0.0009, 0.1409, 0.0898], ["Ag", "8c", 0.0018, 0.6235, 0.9165], ["Ag", "8c", 0.0091, 0.1146, 0.4176], ["Ag", "8c", 0.009, 0.1303, 0.9141], ["Ag", "8c", 0.2228, 0.1011, 0.6733], ["Ag", "8c", 0.2485, 0.1221, 0.3294], ["Ag", "8c", 0.2493, 0.1295, 0.8355], ["Ag", "8c", 0.2488, 0.1576, 0.161], ["V", "8c", 0.0142, 0.7493, 0.743], ["V", "8c", 0.0174, 0.0166, 0.2421], ["V", "8c", 0.2451, 0.0032, 0.9981], ["V", "8c", 0.2446, 0.7291, 0.5012], ["O", "8c", 0.01, 0.0818, 0.7089], ["O", "8c", 0.032, 0.622, 0.2105], ["O", "8c", 0.065, 0.5067, 0.3347], ["O", "8c", 0.085, 0.74, 0.324], ["O", "8c", 0.095, 0.6945, 0.6786], ["O", "8c", 0.127, 0.6926, 0.0009], ["O", "8c", 0.132, 0.0846, 0.0049], ["O", "8c", 0.144, 0.2381, 0.7584], ["O", "8c", 0.159, 0.5031, 0.0694], ["O", "8c", 0.168, 0.232, 0.4251], ["O", "8c", 0.168, 0.6114, 0.5003], ["O", "8c", 0.172, 0.0289, 0.2271], ["O", "8c", 0.172, 0.2333, 0.5783], ["O", "8c", 0.179, 0.5078, 0.9175]]}}, "measured": ["The calculation began from the structure of COD 1007100 (Masse et al., Acta Crystallographica C (39,1983-), 1983)."], "notes_on_the_results": {"notes": ["Relaxed Ag₄V₂O₇: space group Pbca, 208 atoms in the primitive cell, 13.15 Å³ per atom, 6.27 g/cm³", "Neighbours: Ag1 and Ag3 have 5 O at 2.21 to 2.60 Å and 4 Ag at 2.96 to 3.29 Å [more O from 3.10 Å]. Ag2 has 6 O (5 at 2.29 to 2.46 and 1 at 2.76 Å) and 5 Ag at 2.95 to 3.21 Å. Ag4 has 5 O at 2.21 to 2.56 Å and 1 Ag at 2.94 Å [distorted AgO₅ trigonal bipyramid]. Ag5 has 6 O at 2.29 to 2.62 Å and 2 Ag at 2.95 and 3.00 Å. Ag6 has 6 O at 2.43 to 2.56 Å and 3 Ag (1 at 3.10, 1 at 3.15 and 1 at 3.20 Å) [AgO₆ trigonal prism]. Ag7 has 6 O at 2.33 to 3.03 Å and 3 Ag (1 at 2.94, 1 at 3.00 and 1 at 3.18 Å) [1 more O at 3.14 Å]. Ag8 has 6 O at 2.29 to 2.82 Å and 4 Ag at 2.96 to 3.30 Å [2 more O at 3.25 to 3.33 Å]. V1 has 5 O (3 at 1.70 to 1.72, 1 at 1.93 and 1 at 2.22 Å) [distorted VO₅ trigonal bipyramid]. V2, V3 and V4 have 4 O at 1.68 to 1.81 Å [VO₄ tetrahedron, angles 104 to 114°]. O1 has 2 V at 1.71 and 2.22 Å and 2 Ag at 2.41 and 2.44 Å. O2 and O11 have 2 V at 1.78 to 1.93 Å (123 to 126° apart) and 2 Ag at 2.45 to 2.61 Å. O3, O4, O8, O9, O10, O13 and O14 have 1 V at 1.69 to 1.72 Å and 4 Ag at 2.24 to 2.82 Å. O5 and O12 have 1 V at 1.70 to 1.72 Å and 3 Ag at 2.21 to 2.57 Å. O6 and O7 have 1 V at 1.68 to 1.69 Å and 2 Ag at 2.21 to 2.41 Å. The shortest V–V distance is 3.18 Å and Ag–V 3.28 Å.", "DFT ends in this structure both from the starting structure and from a learned potential's guess.", "Formation energy: −1.489 eV per atom, from fcc Ag (space group Fm-3m), bcc V (space group Im-3m) and O₂ molecules.", "Magnetism: no moments survive from a start with parallel spins.", "Band gap (r²SCAN+rVV10): 1.54 eV, direct, at Γ."]}, "run_times": {"this_calculation": ["The learned potential PET-OMat, first guess at the structure, which DFT may not use (208 atoms): 1.9 min on 4 vCPUs (AMD EPYC).", "r²SCAN+rVV10 single point, 3 runs (208 atoms): from 2.7 min (4 k-points, spin-polarised) to 4.3 min (18 k-points) on 16 vCPUs (AMD EPYC), summing to 10 min.", "r²SCAN+rVV10 relaxation, 3 runs (208 atoms, 4 k-points): from 2.6 min (2 steps) to 7.3 min (15 steps) on 16 vCPUs, summing to 13 min.", "r²SCAN+rVV10 single point with band energies, 2 runs (208 atoms, 4 k-points): 94 s (bands at 5 k-points) and 3.4 min (bands at 20 k-points) on 16 vCPUs (AMD EPYC).", "Together these used 7.6 vCPU-hours."]}}